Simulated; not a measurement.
{"formula": "CsCu2TcI8", "space_group": "C2/m", "property": "Bader charges", "method": {"name": "r²SCAN+U+rVV10 (U = 3 eV on Cu), with Bader's analysis of the density", "program": "our DFT code", "known_error": "In our tests on over 100 crystals, our DFT code's and VASP's mean charges of an element differed by 0.01 e in the median, and by about 0.3 e at most, in perchlorates, where our DFT code's match a calculation with all the electrons."}, "notes": ["Sites are numbered by element in the order of the structure's list, and are given only where an element's atoms differ by 0.05 e or more.", "A Bader charge is not an oxidation state: in a salt it's usually smaller, and in an alloy it also counts how the atoms share the space.", "Our own script averages the atoms' charges, and gives any maximum of the density on a bond between two like atoms of a non-metal or metalloid to those atoms.", "The values leave out spin–orbit coupling.", "The remaining notes are on the crystal's structure and ground state.", "With spin–orbit coupling a gap in r²SCAN+U+rVV10 is usually too narrow, so it needn't be nearer the real one than the gap without.", "r²SCAN+U+rVV10 can choose the wrong magnetic order, or give one to a crystal that really has none."], "caution": "The crystal's structure or ground state is in some doubt; see the notes after the results.", "structure": {"cell": {"a": 11.522, "b": 7.762, "c": 10.226, "beta": 106.85}, "sites": [["Cs", "2a", 0, 0, 0], ["Cu", "4i", 0.4038, 0, 0.6911], ["Tc", "2c", 0, 0, 0.5], ["I", "4i", 0.2278, 0, 0.4734], ["I", "4i", 0.3528, 0, 0.9182], ["I", "8j", 0.0614, 0.2476, 0.699]], "relaxed_in": "r²SCAN+U+rVV10 (U = 3 eV on Cu)", "starting_structure": "a calculated one from the Alexandria database"}, "values": {"mean_charges_e": {"Cs": 0.85, "Cu": 0.39, "Tc": 0.98, "I": -0.32}, "charges_of_unlike_sites_e": {"I1": -0.29, "I2": -0.32, "I3": -0.34}, "mean_basin_volumes_Å3": {"Cs": 41.8, "Cu": 16.3, "Tc": 16.1, "I": 42.6}}, "ground_state": {"method": "r²SCAN+U+rVV10", "program": "our DFT code", "energy_above_hull_meV_per_atom": 68, "magnetic_order": "antiferromagnetic"}, "notes_on_the_results": {"notes": ["The remaining notes are on the crystal's structure and ground state.", "The crystal has moments on Tc, which has no U, and in our tests on such compounds so narrow a gap in r²SCAN+U+rVV10 was typically a seventh of HSE06's."]}, "run_times": {"this_property": ["Our DFT code, r²SCAN+U+rVV10 single point with Bader charges (24 atoms, 120 k-points, spin-polarised): 3.9 min on 16 vCPUs (Intel Xeon)."]}}